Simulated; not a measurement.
{"formula": "C6H18Mn2O16", "space_group": "P-1", "property": "magnetic ground state among collinear orders", "method": {"name": "r²SCAN+U+rVV10 (U = 1.7 eV on Mn)", "program": "dft", "known_error": "On oxides and halides with a U in our tests, it told rightly whether a magnet has a net moment or is an antiferromagnet in 158 of 184, missed measured ordered moments by 0.3 μB on average, and gave an order to 10 of 11 that really have none. Its competing phases and elements may have used any of our builds. Put on one zero, their energies agreed within 0.13 meV per atom in nine of ten, but about one magnetic run in fifty ended in another state."}, "notes": ["The formula unit of a net moment is MnH₉C₃O₈.", "The moments are spins alone, and a site's is that within a sphere whose radius is about 0.4 of its atom's shortest bond.", "In our tests on oxides of divalent Mn or Ni, the gap in r²SCAN with a U was mostly too narrow, by up to 1.8 eV."], "caution": "Some of these results are doubtful; see the notes after them.", "values": {"magnetic_order": "ferromagnetic", "kind_of_order_is_decided_in_this_method": false, "net_moment_μB_per_formula_unit": 5.0, "magnetisation_T": 0.32, "site_moments_μB": {"Mn": 4.26}}, "structure": {"cell": {"a": 6.147, "b": 7.907, "c": 8.022, "alpha": 108.86, "beta": 96.23, "gamma": 96.41}, "sites": [["Mn", "2i", 0.1946, 0.2394, 0.3018], ["H", "2i", 0.0529, 0.0575, 0.6806], ["H", "2i", 0.0153, 0.4087, 0.6224], ["H", "2i", 0.1575, 0.8725, 0.2562], ["H", "2i", 0.1776, 0.7438, 0.9143], ["H", "2i", 0.2049, 0.9393, 0.9029], ["H", "2i", 0.2214, 0.3166, 0.652], ["H", "2i", 0.3526, 0.7662, 0.6823], ["H", "2i", 0.3828, 0.6544, 0.4882], ["H", "2i", 0.4383, 0.5558, 0.8368], ["C", "2i", 0.2658, 0.5521, 0.1459], ["C", "2i", 0.3386, 0.2558, 0.9462], ["C", "2i", 0.4432, 0.452, 0.055], ["O", "2i", 0.1069, 0.9808, 0.3315], ["O", "2i", 0.1516, 0.3767, 0.5745], ["O", "2i", 0.1597, 0.8091, 0.8291], ["O", "2i", 0.1877, 0.6671, 0.0921], ["O", "2i", 0.207, 0.5103, 0.2773], ["O", "2i", 0.2805, 0.1548, 0.0341], ["O", "2i", 0.3149, 0.2035, 0.7802], ["O", "2i", 0.4618, 0.741, 0.6001]], "relaxed_in": "r²SCAN+U+rVV10 (U = 1.7 eV on Mn)", "starting_structure": "a measured one from the Crystallography Open Database"}, "ground_state": {"method": "r²SCAN+U+rVV10", "program": "dft", "energy_above_hull_meV_per_atom": 49}, "notes_on_the_results": {"notes": ["The lowest orders that were compared lie within 1 meV per magnetic atom of each other, so in this method the crystal would order only below about 10 K, if at all, unless other pairs of spins couple more strongly.", "The magnetic order is undecided, since the lowest states are too close to rank with confidence. One of them has opposed spins and no net moment, and the values are for another.", "This is the lowest state found from 16 collinear starts. The gap depends on the order: in r²SCAN+U+rVV10 and on the same k-points, another state, with opposed spins and no net moment, has a gap that is 0.06 eV wider."]}}